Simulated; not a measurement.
{"material": "amorphous SiO₂/largely crystalline HfO₂ with an oxide layer of 50% Li and 50% Lu", "family": "dipole layers between amorphous silica and largely crystalline hafnia", "design": {"dopant": "Li", "codopant": "Lu", "share": 50}, "added_cations_1e14_per_cm2": {"Li": 3.63, "Lu": 3.63}, "method": "Learned potentials made this structure. NEP89 quenched the two films, and PET-MAD relaxed them, and then, with every mass set to 25 u, melted the middle of the stack at 5000 K, held it at 3200 K for 4.5 ps, cooled it to 1400 K in 9 ps and then to 100 K, and relaxed it. r²SCAN at 500 eV (PAW, Γ point, dipole correction) then relaxed it for up to 12 steps, towards 0.12 eV/Å. Atoms tagged 0 stayed where the potentials put them, and those tagged 2 moved as one body. The undoped stacks' and crystalline oxides' values were calculated beforehand in the DFT code, with the same PAW files. A threshold shift is the vacuum step of a blank, which is the same stack with a layer of HfO₂, less this stack's.", "check_against_measurements": "This method missed its check: for six elements, differences between mean shifts were 0.32 V off, where 0.25 was allowed and predicting no change gives 0.44. That supports a large change's direction, and not its size. The other quantities are unchecked. No measured shift was compared for Li. No measured shift was compared for Lu.", "limits": "There is no silicon channel, gate metal or fixed charge, and the layer was put at the interface by hand. The potentials have no explicit long-range electrostatics. PET-MAD's energies favour large dipoles more than r²SCAN's do, so it probably exaggerates differences between layers. The slab's free faces can set its gap. The melt's height is fixed by an assumed volume for each oxide, which the added thickness mostly repeats.", "note": "This is one small glass. Its step scatters from glass to glass by 0.6 to 1.2 V, depending on the layer, so only the mean of many is a prediction. A state's shares are as the DFT code divides it among the atoms, and another division would give other shares.", "zero_of_the_shifts": "The blank only adds HfO₂ to HfO₂, which should shift nothing, yet its vacuum step lies 0.26 ± 0.05 V from that of the stack with no layer, for an unknown cause. So the zero of these shifts is unsure by about that much, and those from the blank were mostly more negative than the measured ones.", "threshold_shift_of_all_cells_V": {"mean": -0.632, "standard_error": 0.084, "cells": 128, "mean_from_the_stack_with_no_layer": -0.367}, "r2SCAN": {"vacuum_step_hafnia_less_silica_eV": -1.045, "slab_gap_eV": 4.199, "highest_filled_state_shares": {"O": 0.95, "Si": 0.0, "Hf": 0.05, "Lu": 0.0, "Li": 0.0}, "lowest_empty_state_shares": {"O": 0.4, "Si": 0.01, "Hf": 0.59, "Lu": 0.0, "Li": 0.01}, "threshold_shift_V": 0.069, "largest_force_left_eV_per_angstrom": 0.108, "dopants": {"Li": {"effective_coordination_number": 3.05, "oxygen_bond_angstrom": 1.925, "share_of_its_oxygens_on_Si": 0.6, "share_of_its_oxygens_on_Hf": 0.7}, "Lu": {"effective_coordination_number": 5.15, "oxygen_bond_angstrom": 2.218, "share_of_its_oxygens_on_Si": 0.62, "share_of_its_oxygens_on_Hf": 0.57}}, "Si_O_Si_bridges": 38, "oxygens_on_one_Si": 20, "O_O_bonds": 0}, "structure_from_the_learned_potentials": {"cell_angstrom": [10.5, 10.5, 29.0], "elements": "O O O O O O Si O Si Si Si O O O O O Si Si Si O O O O O O Si Si Si O O O Si O O O O Si O O O O Si O O O O Si Si O O Si Si O O Si O O O O O Si Si Si Si O O O Si O O O Si O O Hf O O Hf O Hf O O O Hf O Hf O O O O Hf O Hf Hf Hf Hf O O O O O O Hf O O O Hf O Hf O O O O Hf O O Hf Hf O O O Hf O O Hf O Hf O O O Hf Hf O O O Hf Hf O O O O Hf O O Lu Lu O O Li O O Li Li Li O Lu O Lu O O", "tags": "1011100110110100010100100110001000010111100100001000111100111110010101012111221222212211122121112112112221111211222212122112211221112212211122211111111111111111", "positions_angstrom": [[7.978, 2.251, 10.5], [5.072, 6.774, 6.754], [6.907, 5.53, 12.631], [1.34, 5.242, 12.572], [0.814, 2.596, 15.514], [7.881, 7.636, 6.417], [1.552, 8.604, 6.76], [5.54, 9.041, 10.604], [5.691, 4.467, 12.654], [4.148, 9.952, 6.592], [7.7, 2.316, 12.148], [1.257, 6.786, 9.888], [2.979, 3.093, 6.661], [6.061, 4.234, 16.83], [3.766, 5.393, 8.484], [9.77, 1.144, 8.849], [4.413, 2.364, 6.893], [5.022, 9.108, 14.027], [8.202, 1.289, 9.253], [0.833, 6.788, 14.66], [1.189, 4.68, 8.243], [5.832, 3.13, 6.585], [8.613, 8.477, 14.853], [2.469, 7.542, 7.624], [9.342, 5.638, 5.696], [1.379, 8.248, 10.668], [3.862, 0.569, 16.189], [9.357, 4.074, 6.143], [6.7, 7.83, 8.609], [0.802, 9.751, 7.623], [0.887, 7.88, 12.163], [0.252, 5.694, 9.104], [4.373, 0.968, 6.045], [9.897, 6.681, 8.104], [2.63, 5.498, 6.161], [7.801, 7.907, 11.038], [3.447, 0.871, 9.046], [8.741, 3.453, 12.616], [0.713, 9.626, 10.112], [6.201, 2.92, 12.323], [3.011, 8.347, 10.669], [7.42, 2.819, 6.865], [1.883, 1.278, 8.863], [4.143, 3.273, 18.12], [0.444, 3.66, 6.055], [4.423, 2.023, 8.481], [1.805, 4.212, 6.786], [0.62, 0.262, 8.862], [8.288, 1.05, 12.977], [3.784, 10.035, 8.185], [9.432, 7.019, 6.564], [6.34, 7.835, 7.031], [9.624, 4.444, 15.026], [9.822, 5.037, 10.189], [7.004, 8.783, 9.939], [6.594, 2.313, 18.606], [8.34, 2.939, 5.457], [7.462, 1.465, 7.798], [7.486, 5.889, 15.364], [3.703, 0.44, 10.589], [5.676, 3.619, 18.301], [0.545, 6.574, 13.086], [4.108, 9.47, 11.143], [3.541, 6.37, 7.209], [8.438, 3.956, 7.541], [7.684, 10.25, 9.645], [2.795, 9.296, 5.887], [1.818, 3.63, 12.347], [5.598, 9.187, 6.467], [4.083, 2.037, 15.499], [0.24, 7.899, 6.02], [3.756, 3.48, 14.802], [7.761, 3.152, 21.525], [6.492, 9.05, 19.302], [6.342, 6.868, 19.312], [3.146, 4.629, 15.785], [7.76, 10.153, 21.526], [3.922, 1.398, 22.022], [4.553, 5.063, 11.746], [1.257, 6.647, 23.118], [7.804, 1.4, 23.482], [10.289, 6.649, 21.724], [10.288, 3.149, 21.726], [8.206, 3.218, 19.427], [2.552, 4.898, 23.494], [1.257, 3.147, 23.118], [9.251, 8.458, 19.861], [4.661, 0.283, 17.56], [7.936, 2.213, 15.216], [7.804, 4.9, 23.481], [6.511, 3.147, 23.112], [8.876, 1.374, 19.84], [9.174, 4.898, 22.01], [2.679, 3.197, 19.378], [9.848, 2.387, 14.113], [8.404, 10.094, 18.9], [0.111, 1.398, 23.538], [1.748, 5.014, 18.602], [9.391, 6.499, 13.136], [5.365, 1.397, 23.543], [4.768, 6.656, 18.016], [3.879, 8.43, 19.856], [1.257, 10.147, 23.118], [0.11, 4.899, 23.54], [2.511, 6.651, 21.536], [0.599, 2.598, 12.552], [7.943, 3.931, 16.113], [9.086, 3.524, 17.641], [8.024, 10.469, 15.069], [10.287, 10.147, 21.727], [10.282, 10.262, 18.157], [7.775, 10.305, 17.013], [5.035, 10.148, 21.73], [6.511, 6.647, 23.111], [2.552, 1.401, 23.495], [5.364, 8.397, 23.543], [4.775, 10.158, 19.37], [9.174, 1.398, 22.01], [1.302, 2.47, 18.119], [2.509, 3.152, 21.535], [7.762, 6.652, 21.525], [9.866, 6.651, 19.031], [6.432, 4.685, 19.342], [2.552, 8.4, 23.492], [3.924, 8.397, 22.021], [6.543, 9.628, 13.772], [2.883, 6.587, 19.316], [5.364, 4.898, 23.543], [7.803, 8.399, 23.48], [10.233, 6.213, 17.112], [0.631, 1.01, 16.844], [9.412, 6.724, 15.368], [0.11, 8.396, 23.54], [5.035, 3.148, 21.73], [5.141, 4.286, 14.258], [6.511, 10.146, 23.112], [9.175, 8.398, 22.01], [3.795, 1.363, 19.95], [4.393, 9.887, 15.247], [1.18, 7.572, 19.17], [5.036, 6.647, 21.729], [3.922, 4.897, 22.022], [2.509, 10.154, 21.536], [3.76, 4.921, 20.035], [7.373, 7.594, 13.133], [3.117, 5.442, 10.37], [2.322, 0.211, 16.473], [4.09, 9.434, 12.746], [8.35, 6.015, 10.822], [2.265, 3.627, 10.826], [5.248, 7.516, 14.31], [0.709, 9.365, 19.65], [9.927, 3.436, 11.053], [8.463, 4.967, 13.401], [7.902, 6.83, 18.274], [5.165, 5.973, 15.867], [2.923, 3.233, 13.458], [1.015, 4.381, 16.657], [9.285, 4.93, 19.929], [9.958, 0.519, 15.125]]}, "structure_after_r2SCAN": {"cell_angstrom": [10.5, 10.5, 29.0], "elements": "O O O O O O Si O Si Si Si O O O O O Si Si Si O O O O O O Si Si Si O O O Si O O O O Si O O O O Si O O O O Si Si O O Si Si O O Si O O O O O Si Si Si Si O O O Si O O O Si O O Hf O O Hf O Hf O O O Hf O Hf O O O O Hf O Hf Hf Hf Hf O O O O O O Hf O O O Hf O Hf O O O O Hf O O Hf Hf O O O Hf O O Hf O Hf O O O Hf Hf O O O Hf Hf O O O O Hf O O Lu Lu O O Li O O Li Li Li O Lu O Lu O O", "tags": "1011100110110100010100100110001000010111100100001000111100111110010101012111221222212211122121112112112221111211222212122112211221112212211122211111111111111111", "positions_angstrom": [[7.985, 2.285, 10.466], [5.072, 6.774, 6.754], [7.105, 5.79, 12.617], [1.321, 5.431, 12.753], [0.871, 3.168, 15.515], [7.881, 7.636, 6.417], [1.552, 8.604, 6.76], [5.568, 9.042, 10.64], [5.877, 4.744, 12.648], [4.148, 9.952, 6.592], [7.815, 2.528, 12.101], [1.216, 6.842, 9.928], [2.979, 3.093, 6.661], [6.058, 4.7, 16.864], [3.766, 5.393, 8.484], [9.77, 1.144, 8.849], [4.413, 2.364, 6.893], [5.04, 9.465, 14.031], [8.202, 1.289, 9.253], [0.899, 6.948, 14.837], [1.189, 4.68, 8.243], [5.832, 3.13, 6.585], [8.686, 8.915, 14.83], [2.469, 7.542, 7.624], [9.342, 5.638, 5.696], [1.41, 8.294, 10.693], [3.894, 1.005, 16.167], [9.357, 4.074, 6.143], [6.7, 7.83, 8.609], [0.802, 9.751, 7.623], [1.095, 8.039, 12.259], [0.252, 5.694, 9.104], [4.373, 0.968, 6.045], [9.897, 6.681, 8.104], [2.63, 5.498, 6.161], [7.864, 7.989, 11.013], [3.447, 0.871, 9.046], [8.897, 3.666, 12.471], [0.735, 9.659, 10.13], [6.343, 3.204, 12.273], [3.062, 8.358, 10.629], [7.42, 2.819, 6.865], [1.883, 1.278, 8.863], [4.096, 3.886, 18.109], [0.444, 3.66, 6.055], [4.423, 2.023, 8.481], [1.805, 4.212, 6.786], [0.62, 0.262, 8.862], [8.391, 1.296, 12.98], [3.784, 10.035, 8.185], [9.432, 7.019, 6.564], [6.34, 7.835, 7.031], [9.523, 4.832, 14.923], [9.799, 5.068, 10.18], [7.015, 8.803, 9.923], [6.463, 2.858, 18.792], [8.34, 2.939, 5.457], [7.462, 1.465, 7.798], [7.446, 6.397, 15.393], [3.722, 0.467, 10.58], [5.626, 4.181, 18.359], [0.639, 6.817, 13.238], [4.131, 9.508, 11.143], [3.541, 6.37, 7.209], [8.438, 3.956, 7.541], [7.667, 10.266, 9.623], [2.795, 9.296, 5.887], [1.918, 3.9, 12.414], [5.598, 9.187, 6.467], [4.211, 2.473, 15.527], [0.24, 7.899, 6.02], [3.943, 3.885, 14.775], [7.681, 3.814, 21.513], [6.46, 9.666, 19.343], [6.291, 7.521, 19.327], [3.318, 5.109, 15.652], [7.68, 10.815, 21.514], [3.842, 2.06, 22.011], [4.735, 5.357, 11.745], [1.177, 7.31, 23.106], [7.725, 2.062, 23.471], [10.209, 7.312, 21.712], [10.208, 3.811, 21.714], [8.153, 3.83, 19.406], [2.472, 5.56, 23.482], [1.177, 3.81, 23.106], [9.21, 9.106, 19.853], [4.692, 0.739, 17.533], [7.897, 2.585, 15.098], [7.724, 5.562, 23.469], [6.432, 3.809, 23.1], [8.846, 2.009, 19.838], [9.094, 5.561, 21.998], [2.627, 3.836, 19.35], [9.928, 2.783, 14.133], [8.38, 10.726, 18.884], [0.031, 2.06, 23.526], [1.9, 5.65, 18.347], [9.496, 6.92, 13.223], [5.285, 2.059, 23.532], [4.748, 7.271, 17.987], [3.835, 9.082, 19.83], [1.178, 10.809, 23.106], [0.03, 5.561, 23.528], [2.431, 7.313, 21.524], [0.774, 2.792, 12.63], [7.829, 4.321, 15.957], [8.85, 3.97, 17.552], [8.064, 10.894, 15.036], [10.207, 10.81, 21.715], [10.261, 10.884, 18.172], [7.763, 10.811, 16.982], [4.955, 10.81, 21.719], [6.431, 7.309, 23.1], [2.472, 2.063, 23.483], [5.284, 9.059, 23.531], [4.761, 10.806, 19.395], [9.095, 2.06, 21.999], [1.241, 3.068, 18.166], [2.43, 3.814, 21.523], [7.682, 7.314, 21.513], [9.771, 7.276, 19.018], [6.376, 5.312, 19.328], [2.472, 9.062, 23.48], [3.844, 9.06, 22.009], [6.55, 9.985, 13.744], [2.853, 7.227, 19.245], [5.284, 5.56, 23.531], [7.724, 9.061, 23.468], [10.141, 6.682, 17.144], [0.68, 1.612, 16.89], [9.332, 7.144, 15.407], [0.03, 9.059, 23.528], [4.955, 3.81, 21.719], [5.381, 4.592, 14.261], [6.432, 10.809, 23.101], [9.095, 9.06, 21.998], [3.728, 2.008, 19.93], [4.36, 10.317, 15.183], [1.108, 8.14, 19.112], [4.956, 7.309, 21.717], [3.842, 5.56, 22.01], [2.43, 10.816, 21.524], [3.68, 5.582, 20.028], [7.413, 7.902, 13.141], [3.266, 5.748, 10.394], [2.342, 0.748, 16.48], [4.073, 9.58, 12.734], [8.286, 6.077, 10.762], [2.301, 3.99, 10.877], [5.29, 7.887, 14.336], [0.663, 9.955, 19.625], [10.182, 3.512, 11.034], [8.753, 5.258, 13.187], [7.836, 7.506, 18.264], [5.182, 6.454, 15.941], [3.123, 3.579, 13.436], [1.159, 5.1, 16.42], [9.243, 5.547, 19.895], [9.994, 1.016, 15.216]]}, "run_times": ["melt and quench of 2 cells with the learned potential PET-MAD, 64 runs (160 atoms): 1,886 to 5,383 s each on 4 vCPUs (AMD EPYC, Intel Xeon).", "r²SCAN relaxation, 128 runs (160 atoms): 102 to 1,441 s each on 16 vCPUs (AMD EPYC, Intel Xeon).", "HSE06 single point, 4 runs (160 atoms): 375 to 519 s each on 16 vCPUs (AMD EPYC)."]}